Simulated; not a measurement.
{"molecule": "AsH2Br", "what": "The cross section and rate for the ionisation of bromoarsine by electrons, with its polarisability, in the gas", "formula": "H2AsBr", "about": "Each species is calculated as one molecule in vacuum, in its lowest form found. Molecules are chosen to fill series, and some have never been made.", "series": ["The ions of MH2Br, in the gas", "The ions of AsBrX2, in the gas", "The ions of AsH2X, in the gas", "The ions of AsHₙBr, in the gas", "The ions of AsH₃₋ₙBrₙ, in the gas"], "method": {"structure": "The lowest form found of the neutral, a singlet, from starts that the learned potential OrbMol-v2 proposed. It was relaxed in ωB97X-D3(BJ), in PySCF.", "cross_section": "The binary-encounter-Bethe (BEB) model of Kim and Rudd (Phys. Rev. A 50, 3954), a formula with no fitted constant, on the binding and kinetic energies of Hartree–Fock orbitals from PySCF 2.15.1. Those are in def2-TZVP. The level with the largest share (94%) of the orbital that ωB97X-D3(BJ)'s ion lacks is moved to ωB97M-V's vertical ionisation energy, as is any that lies above that, and the others keep Hartree–Fock's energies, which are often too deep. The rates depend strongly on those levels, so they're rougher than the peak. It's the total over all the ions that a collision gives, but leaves out excitation followed by autoionisation. Orbitals of like energies are listed together. Atoms beyond Ne have that basis uncontracted, and SBKJC core potentials, after Huo and Kim (Chem. Phys. Lett. 319, 576). Ionisation from those cores is left out.", "on_G₀W₀'s_levels": "The same sum, on ωB97X-D3(BJ)'s orbitals in that basis, with their binding energies from PySCF's G₀W₀ (density-fitted, by analytic continuation), and with no level moved. Each estimates a band of the photoelectron spectrum, without spin–orbit coupling, though beyond about 20 eV a real band often breaks up into satellites. Levels that DFT puts deeper than 40 eV only keep DFT's energies, and are marked so. A level's make-up is Löwdin's, in the free atoms' orbitals.", "dipole_and_polarisability": "ωB97M-V without its VV10 term, in PySCF, with all electrons in x2c-TZVPPall and diffuse functions. The polarisability is the electronic part alone, from the dipole in small static fields."}, "checks_against_measurements": ["On 13 measured peak cross sections of main-group molecules (etchants, CO2 and halides of Si, Ga, Ge and Sn), BEB on Hartree–Fock's levels is off by a mean of 1.54 Å² (20.6%), and it misses the limits that were set beforehand (20% in values, 50% in their differences, and 85% of those with the right sign). Its mean signed error is -9.8%, and its largest is 3.71 Å². Its differences between related molecules are 38% off, and 10 of the 11 that are clearly not zero have the right sign. On those 13, BEB on G₀W₀'s levels is off by 22.7%, and misses the limits too. On 7 more (alcohols, oxides of nitrogen and C2H2), which are too few to judge, the two are off by 12.5% and 20.6%, or 16.1% and 19.5% with a rough value for SiMe4.", "The rates, and the cross sections away from the peak, aren't checked.", "On 240 measured photoelectron bands up to 20 eV, of 50 small closed-shell molecules with no metal (matched in order), G₀W₀ is off by a mean of 0.24 eV (1.6%) and at most 1.0 eV, which passes the limit of 3% that was set beforehand. On 58 measured first bands of closed shells, many with heavy atoms, G₀W₀ is off by a mean of 0.15 eV (1.3%) and at most 0.5 eV, which passes the limit of 3% that was set beforehand. Radicals' aren't checked.", "On 16 measured polarisabilities (of hydrides, halides, three metallocenes and OsO4), ωB97M-V is off by a mean of 0.31 Å³ (3.6%), which passes the limit of 6% that was set beforehand, as do its trends. It had no case like this one, so this counts as unchecked."], "vertical_ionisation_energy_eV": {"ωB97M-V": 9.94, "PBE0-D3(BJ)": 9.83, "r²SCAN-D4": 9.79, "B2GP-PLYP-D3(BJ)": 9.9, "CCSD(T)": 9.98}, "Hartree–Fock_orbitals_[binding_eV,kinetic_eV,electrons]": [[10.2, 17.0, 2, "moved to the ionisation energy"], [11.1, 18.3, 2], [12.0, 15.9, 2], [13.5, 15.8, 2], [14.4, 14.5, 2], [22.6, 11.5, 2], [28.2, 12.0, 2]], "BEB_cross_section_Å²": {"10 eV": 0.0101, "12 eV": 0.508, "15 eV": 1.94, "20 eV": 4.29, "30 eV": 6.99, "50 eV": 8.7, "70 eV": 8.71, "100 eV": 8.06, "200 eV": 5.93, "500 eV": 3.28, "1000 eV": 1.94}, "its_peak": {"eV": 59, "Å²": 8.8}, "BEB_rate_coefficient_for_Maxwellian_electrons_m³_per_s": {"kT = 2 eV": {"value": 3e-16, "with_the_methods'_highest_and_lowest_ionisation_energies": [3e-16, 3.2e-16]}, "kT = 3 eV": {"value": 2.4e-15, "with_the_methods'_highest_and_lowest_ionisation_energies": [2.4e-15, 2.5e-15]}, "kT = 5 eV": {"value": 1.5e-14, "with_the_methods'_highest_and_lowest_ionisation_energies": [1.5e-14, 1.6e-14]}, "kT = 10 eV": {"value": 7.2e-14, "with_the_methods'_highest_and_lowest_ionisation_energies": [7.2e-14, 7.3e-14]}}, "on_G₀W₀'s_levels": {"G₀W₀_levels_[binding_eV,kinetic_eV,electrons,make-up]": [[10.0, 17.6, 2, "54% Br 4p, 29% As 4p"], [10.7, 18.5, 2, "90% Br 4p"], [11.7, 15.6, 2, "60% Br 4p, 32% As 4p"], [13.1, 16.0, 2, "47% Br 4p, 33% As 4p"], [13.8, 14.5, 2, "45% H 1s, 44% As 4p"], [20.4, 11.8, 2, "53% As 4s, 24% H 1s"], [24.4, 12.1, 2, "79% Br 4s"]], "BEB_cross_section_Å²": {"10 eV": 0.00104, "12 eV": 0.609, "15 eV": 2.22, "20 eV": 4.66, "30 eV": 7.59, "50 eV": 9.33, "70 eV": 9.29, "100 eV": 8.56, "200 eV": 6.27, "500 eV": 3.45, "1000 eV": 2.03}, "its_peak": {"eV": 58, "Å²": 9.41}, "BEB_rate_coefficient_for_Maxwellian_electrons_m³_per_s": {"kT = 2 eV": 3.4e-16, "kT = 3 eV": 2.7e-15, "kT = 5 eV": 1.7e-14, "kT = 10 eV": 7.8e-14}, "agreement": "Its first level, at 9.99 eV, is within 1% of ωB97M-V's vertical ionisation energy without its spin–orbit shift. Its peak is 7% above that on Hartree–Fock's levels, and its rate at kT = 3 eV is 11% above theirs."}, "in_ωB97M-V": {"dipole_moment_D": 1.89, "mean_polarisability_Å³": 8.31}, "atoms_in_ωB97X-D3(BJ)_Å": "As 0.000 0.000 0.000; H 1.315 -0.690 -0.315; H 0.709 1.298 0.342; Br -0.104 -0.768 2.201", "run_times": ["ωB97X-D3(BJ) relaxations of a neutral species, with its vibrations, and its single points in four functionals and with spin–orbit coupling, and its ions at that structure, its Hartree–Fock orbitals and its dipole in small fields, in PySCF (4 atoms): 138 s on 4 vCPUs (AMD EPYC).", "ωB97X-D3(BJ) single points of a neutral and its cation, with the neutral's Hartree–Fock orbitals and G0W0 levels, in PySCF (4 atoms): 22 s on 4 vCPUs (AMD EPYC)."]}